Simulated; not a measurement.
{"series": "Ions by the loss of C2H4 from MF3(C2H4), in the gas", "what_changes": "the central atom, M", "about": "These values are gathered from the members' own records, and the series may have further members that aren't given here. A pair of members is compared in the methods that have both. The methods disagree on it if two put it in opposite orders, each by more than any stated margin, and it's otherwise too close to tell if one is within that margin. Signs are counted likewise. A percentage is null where the mean size is within the margin. Agreement between methods doesn't show that they're right.", "quantities": [{"quantity": "the threshold at 0 K of dissociative ionisation, in eV", "methods_and_checks": ["A threshold is the least energy that an electron has to bring for the parts at rest, with no barrier or resonance calculated, and a negative one means that the step gives out energy. Single points in PySCF, in a triple-zeta basis with diffuse functions (quadruple zeta for CCSD(T)), on ωB97X-D3(BJ) structures, with a shared spin–orbit shift and, unless the value is vertical, zero-point energy. A member may never have been made. Each ion has the lowest form that any start reached. Other isomers weren't searched for, and may lie lower. The check that follows covers only the members that are marked as within it. On 16 measured thresholds of dissociative ionisation (of halomethanes, three hydrides and three carbonyls), ωB97M-V is off by a mean of 0.25 eV (2.1%), which passes the limit of 3% that was set beforehand, as do its trends."], "members": [{"member": "e⁻ + AlF3(C2H4) → AlF3⁺ + C2H4 + 2 e⁻", "ωB97M-V": 14.87, "PBE0-D3(BJ)": 14.7, "r²SCAN-D4": 14.52, "B2GP-PLYP-D3(BJ)": 15.06, "CCSD(T)": 15.22}, {"member": "e⁻ + GaF3(C2H4) → GaF3⁺ + C2H4 + 2 e⁻", "ωB97M-V": 14.54, "PBE0-D3(BJ)": 14.37, "r²SCAN-D4": 14.24, "B2GP-PLYP-D3(BJ)": 14.77, "CCSD(T)": 14.87}, {"member": "e⁻ + InF3(C2H4) → InF3⁺ + C2H4 + 2 e⁻", "ωB97M-V": 13.71, "PBE0-D3(BJ)": 13.52, "r²SCAN-D4": 13.37, "B2GP-PLYP-D3(BJ)": 13.95, "CCSD(T)": 13.99}], "agreement": {"margin": 0.05, "all methods": {"on_each_member's_sign": {"agree": 3, "disagree": 0}, "on_each_pair's_order": {"agree": 3, "disagree": 0}}, "PBE0-D3(BJ) against ωB97M-V": {"on_each_member's_sign": {"agree": 3, "disagree": 0}, "on_each_pair's_order": {"agree": 3, "disagree": 0}, "mean_difference": -0.177, "mean_absolute_difference_as_percent_of_the_mean_size": 1.2, "mean_absolute_difference_in_changes_between_members_as_percent_of_their_mean_size": 1.7}, "r²SCAN-D4 against ωB97M-V": {"on_each_member's_sign": {"agree": 3, "disagree": 0}, "on_each_pair's_order": {"agree": 3, "disagree": 0}, "mean_difference": -0.33, "mean_absolute_difference_as_percent_of_the_mean_size": 2.3, "mean_absolute_difference_in_changes_between_members_as_percent_of_their_mean_size": 4.3}, "B2GP-PLYP-D3(BJ) against ωB97M-V": {"on_each_member's_sign": {"agree": 3, "disagree": 0}, "on_each_pair's_order": {"agree": 3, "disagree": 0}, "mean_difference": 0.22, "mean_absolute_difference_as_percent_of_the_mean_size": 1.5, "mean_absolute_difference_in_changes_between_members_as_percent_of_their_mean_size": 4.3}, "CCSD(T) against ωB97M-V": {"on_each_member's_sign": {"agree": 3, "disagree": 0}, "on_each_pair's_order": {"agree": 3, "disagree": 0}, "mean_difference": 0.32, "mean_absolute_difference_as_percent_of_the_mean_size": 2.2, "mean_absolute_difference_in_changes_between_members_as_percent_of_their_mean_size": 6.0}}}, {"quantity": "the threshold at 0 K of dissociative attachment, with the electron on what remains, in eV", "methods_and_checks": ["A threshold is the least energy that an electron has to bring for the parts at rest, with no barrier or resonance calculated, and a negative one means that the step gives out energy. Single points in PySCF, in a triple-zeta basis with diffuse functions (quadruple zeta for CCSD(T)), on ωB97X-D3(BJ) structures, with a shared spin–orbit shift and, unless the value is vertical, zero-point energy. A member may never have been made. Each ion has the lowest form that any start reached. Other isomers weren't searched for, and may lie lower. Thresholds of attachment aren't checked against measurements."], "members": [{"member": "e⁻ + AlF3(C2H4) → AlF3⁻ + C2H4", "ωB97M-V": -0.12, "PBE0-D3(BJ)": -0.33, "r²SCAN-D4": -0.31, "B2GP-PLYP-D3(BJ)": -0.25, "CCSD(T)": -0.27}, {"member": "e⁻ + GaF3(C2H4) → GaF3⁻ + C2H4", "ωB97M-V": -1.14, "PBE0-D3(BJ)": -1.16, "r²SCAN-D4": -1.17, "B2GP-PLYP-D3(BJ)": -1.1, "CCSD(T)": -1.09}, {"member": "e⁻ + InF3(C2H4) → InF3⁻ + C2H4", "ωB97M-V": -1.7, "PBE0-D3(BJ)": -1.73, "r²SCAN-D4": -1.76, "B2GP-PLYP-D3(BJ)": -1.71, "CCSD(T)": -1.7}], "agreement": {"margin": 0.05, "all methods": {"on_each_member's_sign": {"agree": 3, "disagree": 0}, "on_each_pair's_order": {"agree": 3, "disagree": 0}}, "PBE0-D3(BJ) against ωB97M-V": {"on_each_member's_sign": {"agree": 3, "disagree": 0}, "on_each_pair's_order": {"agree": 3, "disagree": 0}, "mean_difference": -0.0867, "mean_absolute_difference_as_percent_of_the_mean_size": 8.8, "mean_absolute_difference_in_changes_between_members_as_percent_of_their_mean_size": 12.0}, "r²SCAN-D4 against ωB97M-V": {"on_each_member's_sign": {"agree": 3, "disagree": 0}, "on_each_pair's_order": {"agree": 3, "disagree": 0}, "mean_difference": -0.0933, "mean_absolute_difference_as_percent_of_the_mean_size": 9.5, "mean_absolute_difference_in_changes_between_members_as_percent_of_their_mean_size": 10.1}, "B2GP-PLYP-D3(BJ) against ωB97M-V": {"on_each_member's_sign": {"agree": 3, "disagree": 0}, "on_each_pair's_order": {"agree": 3, "disagree": 0}, "mean_difference": -0.0333, "mean_absolute_difference_as_percent_of_the_mean_size": 6.1, "mean_absolute_difference_in_changes_between_members_as_percent_of_their_mean_size": 10.8}, "CCSD(T) against ωB97M-V": {"on_each_member's_sign": {"agree": 3, "disagree": 0}, "on_each_pair's_order": {"agree": 3, "disagree": 0}, "mean_difference": -0.0333, "mean_absolute_difference_as_percent_of_the_mean_size": 6.8, "mean_absolute_difference_in_changes_between_members_as_percent_of_their_mean_size": 12.7}}}]}